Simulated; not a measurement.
{"formula": "Ti3Mn4Ga", "space_group": "P4/mmm", "property": "magnetocrystalline anisotropy and orbital moments", "method": {"name": "r²SCAN with spin–orbit coupling, in the projected form, by second variation, summed by tetrahedra", "program": "dft", "known_error": "On 20 ferromagnetic metals in our tests, given their measured structures and orders, it had the measured easy direction for 16 and the anisotropy constant within a factor of two for 10, but another order can reverse its sign. r²SCAN has no unique form for spins that can tilt. On 60 random magnets with small cells, in the DFT code but with smearing, older PAW data and coarser k-meshes, the spin–orbit part in its multicollinear form, which we trust less, differed from the projected form's by a median of 21%, and had the other sign for 6. In the projected form, second variation came within 10% of self-consistent runs for 56 of the 58 of those that had both."}, "notes": ["The anisotropy is for 0 K, and includes the dipolar energy. We haven't tested the orbital moments against measurements.", "The remaining notes are on the crystal's structure and ground state.", "r²SCAN can give a metal moments that are too large, or that the real one lacks, and can choose the wrong order.", "r²SCAN's large moments on Mn made several metals' volumes over 5% too large in our tests."], "structure": {"cell": {"a": 3.145, "c": 11.759}, "sites": [["Ti", "1a", 0, 0, 0], ["Ti", "2g", 0, 0, 0.2548], ["Mn", "2h", 0.5, 0.5, 0.1286], ["Mn", "2h", 0.5, 0.5, 0.3789], ["Ga", "1b", 0, 0, 0.5]], "relaxed_in": "r²SCAN", "starting_structure": "a calculated one from the Alexandria database"}, "values": {"anisotropy_constant_MJ_per_m3": -0.49, "anisotropy_energy_meV_per_magnetic_atom": -0.089, "easy_plane_at_right_angles_to": "c", "direction_is_clear_of_the_k_point_error": true, "orbital_moments_μB": {"spins along c": {"Ti1": -0.011, "Ti2": -0.011, "Mn1": 0.009, "Mn2": 0.01}, "spins along a": {"Ti1": -0.01, "Ti2": -0.013, "Mn1": 0.007, "Mn2": 0.01}}}, "ground_state": {"method": "r²SCAN", "program": "dft", "energy_above_hull_meV_per_atom": null, "magnetic_order": "antiferromagnetic"}, "notes_on_the_results": {"notes": ["In the calculated order, spins are opposed in all of the Mn2–Mn2 pairs at 2.85 Å and in none of the Mn1–Mn2 pairs at 2.94 Å. An element's sites are numbered as they come in the structure. The real crystal's pattern can be another.", "Spin–orbit coupling is added to the collinear state by second variation. In r²SCAN the spin moments within atomic spheres are Ti1 ±1.02, Ti2 ±1.06, Mn1 ±2.76, Mn2 ±3.25 μB. The magnetic atoms are taken to be those of Mn1 and Mn2.", "The spins lie in the plane at right angles to c. Along c they cost 0.089 meV per magnetic atom more, so K = −0.49 MJ/m³, to within about 0.01 from the k-points and how they are summed.", "In meV per magnetic atom, the energy along a less that along c is made of −0.049 from spin–orbit coupling in second variation with smearing, −0.002 from removing the smearing and −0.039 from the dipolar fields between the atoms (without a sample's shape). Half the change in each element's spin–orbit energy is Ti −0.007, Mn −0.025, Ga −0.016. That splits what two elements cause together equally between them, and would add up to the first part if second order were exact.", "Orbital moments are means over a site's atoms, projected on orthogonalised (Löwdin) atomic orbitals, in second variation, and positive where parallel to the atom's spin.", "The dipolar part is summed over the spin density of the run without spin–orbit coupling. It leaves out each atom's field on itself, taking an atom to be all the points that lie nearest to it. With touching spheres as the atoms, it would be −0.037 meV per magnetic atom, in place of −0.039.", "In its projected form, r²SCAN sees the spin density only along the direction that is being tested, so a tilt of the spins away from that direction has no exchange field.", "The finest k-mesh has 1,296 points. The directions' energies are summed on it by tetrahedra, which have no smearing but converge more slowly with the k-mesh. The density, the spin and orbital moments and the elements' shares have a Gaussian smearing of 0.1 eV. The PAW data and the cutoff, of 528 eV, are the defaults of the DFT code.", "The remaining notes are on the crystal's structure and ground state.", "The energy above the hull isn't given."]}, "run_times": {"this_property": ["r²SCAN single point (16 atoms, 162 k-points, spin-polarised): 21 s on 4 vCPUs (Intel Xeon).", "NumPy and SciPy, dipolar sum over the spin density: 8 s on 4 vCPUs (Intel Xeon).", "r²SCAN single point with force-theorem magnetic anisotropy, continued from the converged state, 2 runs (16 atoms, 162 k-points, spin-polarised): 85 s and 4.8 min (1,296-point k-mesh for the non-self-consistent bands) on 4 vCPUs (Intel Xeon).", "Together these used 27 vCPU-minutes."]}}